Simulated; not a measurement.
{"formula": "TlBe2(BO3)F2", "space_group": "R32", "property": "relaxed structure and formation energy", "method": {"name": "r²SCAN", "program": "our DFT code", "known_error": "On oxides and halides in our tests, it missed measured formation enthalpies by 0.07 eV per atom and volumes by 1% on average. Its competing phases and elements may have used one too. Put on one zero, their energies agreed within 0.13 meV per atom in nine of ten, but about one magnetic run in fifty ended in another state."}, "notes": ["A learned potential took the relaxation's first steps, and DFT finished it. No distortion of lower symmetry was looked for, except any that an order of spins or orbitals brings, so the crystal may be unstable against one.", "The values with spin–orbit coupling rest on a further run, with no atom moved. All the others leave it out. In our tests on six compounds, our DFT code and VASP differed by 0.01 eV per atom on average in the coupling's effect on the formation energy.", "The hull is built from a list of measured and predicted phases of these elements, in the same method. Most of those were relaxed by a learned potential and then loosely by DFT, which in a few left the potential's cell as it was.", "Without spin–orbit coupling, which lowers free atoms of Tl, Pb, Bi and Po, the cohesive energy is too high.", "Our list of phases has no other structure of this formula, so none was compared.", "The gap in r²SCAN is typically 20 to 30% too narrow, by our tests.", "With spin–orbit coupling a gap in r²SCAN is usually too narrow, so it needn't be nearer the real one than the gap without."], "structure": {"cell": {"a": 4.439, "c": 19.669}, "sites": [["Tl", "3a", 0, 0, 0], ["Be", "6c", 0, 0, 0.195], ["B", "3b", 0, 0, 0.5], ["O", "9e", 0.3088, 0, 0.5], ["F", "6c", 0, 0, 0.273]], "relaxed_in": "r²SCAN", "before_relaxation": {"source": "a measured one from the Crystallography Open Database", "space_group": "R32", "cell": {"a": 4.439, "c": 19.942}, "sites": [["Tl", "3a", 0, 0, 0], ["Be", "6c", 0, 0, 0.1932], ["B", "3b", 0, 0, 0.5], ["O", "9e", 0.3085, 0, 0.5], ["F", "6c", 0, 0, 0.2707]]}}, "values": {"formation_energy_eV_per_atom": -2.783, "energy_above_hull_meV_per_atom": 0, "cohesive_energy_eV_per_atom": 5.69, "band_gap_eV": 4.78, "gap_is_direct": false, "least_direct_gap_eV": 5.47, "density_g_per_cm3": 4.74, "volume_Å3_per_atom": 12.43, "magnetic_order": "none", "formation_energy_with_spin_orbit_eV_per_atom": -2.761, "band_gap_with_spin_orbit_eV": 4.59, "least_direct_gap_with_spin_orbit_eV": 5.28, "dimensions_of_bonding": 3, "is_polar": false, "nearest_neighbours_Å": {"B–O": 1.37, "Be–F": 1.53, "Tl–F": 2.82}, "neighbours": {"Tl": "6 F at 2.82 Å", "Be": "1 F at 1.53 Å and 3 O at 1.63 Å [BeFO₃ tetrahedron]", "B": "3 O at 1.37 Å", "O": "1 B at 1.37 Å and 2 Be at 1.63 Å", "F": "1 Be at 1.53 Å and 3 Tl at 2.82 Å"}, "shortest_distances_of_other_pairs_Å": {"Be–Be": 2.79, "Tl–Be": 3.74}, "lowest_mixture_of_other_formulas": [{"formula": "Be2(BO3)F", "space_group": "R-3c", "share_of_atoms": 0.778, "formation_energy_eV_per_atom": -3.008, "structure_is_from": "the Materials Project"}, {"formula": "TlF", "space_group": "Pbcm", "share_of_atoms": 0.222, "formation_energy_eV_per_atom": -1.882, "structure_is_from": "the Materials Project"}], "energy_above_that_mixture_meV_per_atom": -26}, "measured": ["Measured at an unlisted temperature: a = 4.439 Å and c = 19.942 Å (McMillen et al., Acta Crystallographica B, 2009; COD 2104391). The relaxed volume is 1.4% smaller. In the measured cell, the relaxed fractional coordinates put every atom within 0.05 Å of its measured place.", "Measured: volume 12.60 Å³/atom (293 K, diffraction)."], "notes_on_the_results": {"notes": ["Through its 6 F, Tl shares edges with 6 Tl, and corners with 6 Be. Through its 3 O and 1 F, Be shares corners with 3 Tl, 3 Be (Be–O–Be 117°) and 3 B. Through its 3 O, B shares corners with 6 Be.", "The formation energy is relative to hcp Tl, hcp Be, α-rhombohedral B, O₂ molecules and F₂ molecules.", "The relaxed crystal is itself among the listed phases, and the Materials Project or the COD lists a sample in its space group.", "No moments survive from a start with parallel spins.", "The band gap is indirect, from a point near k = (0.36, 0.29, 0.5) to the zone-boundary point k = (0, 0, 1.5). The least direct gap lies at a point near k = (0, 0.06, 1.49). Here k is in the reciprocal axes of the conventional cell."]}, "run_times": {"relaxation_and_ground_state": ["Our DFT code, r²SCAN single point, 2 runs (9 atoms): 5 s (49 k-points) and 8 s (108 k-points, spin-polarised) on 4 vCPUs.", "Our DFT code, r²SCAN relaxation (9 atoms, 108 k-points, 5 steps): 9 s on 4 vCPUs (AMD EPYC).", "Our DFT code, r²SCAN relaxation (9 atoms, 392 k-points, 2 steps): 5 s on 16 vCPUs (AMD EPYC).", "Our DFT code, r²SCAN single point with band energies, 3 runs (9 atoms, 108 k-points): from 5 s (bands at 26 k-points) to 9 s (bands at 69 k-points) on 4 vCPUs (AMD EPYC), summing to 22 s.", "Our DFT code, r²SCAN+SOC single point with band energies (9 atoms, 49 k-points, bands at 11 k-points): 10 s on 4 vCPUs (Intel Xeon).", "Our DFT code, r²SCAN+SOC single point with band energies (9 atoms, 49 k-points, with a search for the band edges over many further k-points): 9 s on 16 vCPUs (AMD EPYC).", "Together these used 7.3 vCPU-minutes."]}}